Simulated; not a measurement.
{"formula": "CaY3", "space_group": "P-6m2", "property": "plasma frequency and Fermi velocity", "method": {"name": "r²SCAN", "program": "The DFT code and BoltzTraP2 26.3.1", "known_error": "In our tests on 28 metals, its plasma frequencies missed the measured ones by 13% in the median and were mostly too high, most of all in the magnets Fe and FeSn, at 1.7 and 2.6 times the measured."}, "notes": ["BoltzTraP2 interpolated the bands from 481 irreducible k-points. The sums over the Fermi surface are at 300 K, without spin–orbit coupling. The plasma frequency is Drude's, unscreened. All electrons are taken to have one mean free path λ, which isn't calculated. Correlations that make electrons heavier are left out.", "These are the figures of the magnetic order that is given, and can change much with that order.", "The remaining notes are on the crystal's structure and ground state.", "r²SCAN can give a metal moments that are too large, or that the real one lacks, and can choose the wrong order."], "caution": "The crystal's structure or ground state is in some doubt; see the notes after the results.", "values": {"plasma_frequency_eV": 1.7, "rms_fermi_velocity_1e5_m_per_s": 2.39, "resistivity_times_mean_free_path_1e-16_ohm_m2": 42.9, "lowest_plasma_frequency_eV": 0.88, "highest_plasma_frequency_eV": 1.99, "resistivity_times_mean_free_path_along_best_axis_1e-16_ohm_m2": 32.1, "resistivity_times_mean_free_path_along_worst_axis_1e-16_ohm_m2": 133, "spin_polarisation_of_current_percent": 13}, "structure": {"cell": {"a": 3.678, "c": 12.05}, "sites": [["Ca", "1a", 0, 0, 0], ["Y", "1b", 0, 0, 0.5], ["Y", "2h", "1/3", "2/3", 0.2625]], "relaxed_in": "r²SCAN", "starting_structure": "a calculated one from the Alexandria database"}, "ground_state": {"method": "r²SCAN", "program": "dft", "energy_above_hull_meV_per_atom": 39, "magnetic_order": "ferrimagnetic", "kind_of_order_is_decided_in_this_method": false}, "notes_on_the_results": {"notes": ["The plasma frequency is 1.99 eV in the ab plane and 0.88 along c, with a root mean square of 1.70.", "The resistivity times λ is 32.1 × 10⁻¹⁶ Ω m² in the ab plane and 133 along c, with a harmonic mean of 42.9.", "The mean plasma frequency is 1.28 eV for the majority spin and 1.12 eV for the minority spin, which add in squares. In these sums the two spins have 0.29 and 0.40 states per eV and atom, with root-mean-square velocities of 2.76 and 2.07 × 10⁵ m/s. With one relaxation time, the current's spin polarisation is 13%, in favour of the majority spin.", "The remaining notes are on the crystal's structure and ground state.", "The magnetic order is undecided, since most of the net moment is that of Y spins, alone or in chains or layers, on which the other spins' couplings largely cancel, and no order was obtained that differs only in that these alternate."]}, "run_times": {"this_property": ["r²SCAN single point with band energies, 5 runs (4 atoms, 1,800 k-points, spin-polarised): from 31 s (bands at 77 k-points) to 45 s (bands at 481 k-points) on 16 vCPUs (AMD EPYC), summing to 3.3 min.", "BoltzTraP2, band interpolation and Boltzmann transport, 3 runs (4 atoms, 9 bands): from 4 s (182 irreducible k-points) to 6 s (481 irreducible k-points) on 4 vCPUs (AMD EPYC), summing to 15 s.", "Together these used 54 vCPU-minutes."]}}